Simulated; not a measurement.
{"formula": "CaMnIn4O8", "space_group": "R3m", "property": "orbital make-up of the electronic states", "method": {"name": "r²SCAN+U (U = 1.7 eV on Mn), with Löwdin's projections of the states", "program": "our DFT code", "known_error": "In our tests on eleven compounds of Cr to Ni, VASP's U, which acts on other orbitals than our DFT code's, gave the d states 1 to 9 points more of the valence edge, in one made the lowest empty state another band's, and moved the d states' centre up by up to 0.4 eV and the anion's p down by up to 0.6 in the five where those were compared, while another choice of orbitals often changes a share by 10 to 60% of itself."}, "notes": ["Our DFT code projects the states on free atoms' orbitals, made orthogonal by Löwdin's method, and our own script averages over energy, so counts and shares are approximate.", "A shell's centre is the mean energy of the middle 80% of its filled states, over all its element's atoms, and its marks are the means around their 10% and 90% points. Its count includes its share of the bonds, so a formally empty shell has one too.", "What a shell has below the lowest energy that is counted, as in the 2s bands of N, O and F, is left out, so its count can be short.", "Energies are from the Fermi level, and states are counted down to −12 eV, or −17 for In 5s. A shell may have gaps between its marks, so its centre is a mean and needn't be a level. Weight in a distant band can pull a mark far out, and the centre too.", "The U lowers the filled states of the shell that it acts on and raises the empty ones, so these figures depend on its size.", "Densities of states are of both spins, and are converged to about 5%, except beside narrow peaks and in dips. Those at the Fermi level are averaged over about 0.1 eV, so beside a steep edge they take in its tail.", "The rest of the states lies in shells that aren't named, such as most elements' outer s, or in no orbital, as between the atoms. Most metals' empty p shells aren't projected on, so their neighbours' counts and shares take in part of that weight.", "The empty d shell of Ca is projected on for the shares, and not for the counts.", "The d shell of Ca is wide enough to take in part of the neighbours' states, so its weight at the Fermi level can be too high.", "These states are calculated without spin–orbit coupling, which would split In 5p.", "The remaining notes are on the crystal's structure and ground state.", "r²SCAN+U can choose the wrong magnetic order, or give one to a crystal that really has none."], "caution": "The crystal's structure or ground state is in some doubt; see the notes after the results.", "values": {"filled_shells": {"Mn 3d": {"electrons_per_atom": 5.2, "centre_eV": -2.49, "lower_mark_eV": -4.8, "upper_mark_eV": -0.3}, "In 5s": {"electrons_per_atom": 0.6, "centre_eV": -6.2, "lower_mark_eV": -7.1, "upper_mark_eV": -4.7}, "In 5p": {"electrons_per_atom": 0.7, "centre_eV": -4.49, "lower_mark_eV": -5.8, "upper_mark_eV": -2.9}, "O 2p": {"electrons_per_atom": 5.0, "centre_eV": -3.57, "lower_mark_eV": -5.8, "upper_mark_eV": -2.1}}, "states_at_the_fermi_level_per_eV_per_atom": 0.04, "mean_states_per_eV_per_atom_in_ranges_from_the_fermi_level": {"−1.5 to 0 eV": 0.095, "−0.3 to 0 eV": 0.35, "0 to 0.3 eV": 0.01, "0 to 1.5 eV": 0.024}, "shares_at_the_fermi_level_percent": {"Mn 3d": 45, "O 2p": 45, "In 5s": 3, "In 5p": 1, "Ca 3d": 1, "the rest": 5}, "states_at_the_fermi_level_per_eV_per_atom_of_its_element": {"Ca 3d": 0.006, "Mn 3d": 0.25, "In 5s": 0.004, "In 5p": 0.002, "O 2p": 0.031}}, "structure": {"cell": {"a": 6.502, "c": 15.73}, "sites": [["Ca", "3a", 0, 0, 0], ["Mn", "3a", 0, 0, 0.3752], ["In", "3a", 0, 0, 0.7572], ["In", "9b", 0.164, 0.836, 0.2121], ["O", "3a", 0, 0, 0.1397], ["O", "3a", 0, 0, 0.6216], ["O", "9b", 0.1558, 0.8442, 0.4662], ["O", "9b", 0.1845, 0.8155, 0.9555]], "relaxed_in": "r²SCAN+U (U = 1.7 eV on Mn)", "starting_structure": "a calculated one from the Alexandria database"}, "ground_state": {"method": "r²SCAN+U", "program": "our DFT code", "energy_above_hull_meV_per_atom": 54, "magnetic_order": "antiferromagnetic", "kind_of_order_is_decided_in_this_method": false}, "notes_on_the_results": {"notes": ["Within 1.5 eV of the Fermi level the density of states, per eV and atom and averaged over about 0.1 eV, is highest (0.45) at −0.25 eV. It stays above half of that from −0.38 to −0.08 eV. Unaveraged, it is under 0.002, as in a gap or a very light band, from about −1.75 to −0.55 eV.", "The remaining notes are on the crystal's structure and ground state.", "The magnetic order is undecided, since the lowest states are too close to rank with confidence.", "The electrons with a U may settle in several states, and this is the lowest that a search found in this cell.", "The crystal comes out as a metal with its U, which suits insulators: a U favours moments, and an order of charges or orbitals that would open a gap can be missed."]}, "run_times": {"this_property": ["Our DFT code, r²SCAN+U single point with density of states, 2 runs (28 atoms, 144 k-points, 700-point k-mesh for the density of states, spin-polarised): 4.3 to 4.7 min each on 16 vCPUs (AMD EPYC).", "Of these, the runs added for the analysis of the shells (methods run: r²SCAN+U) used 74 vCPU-minutes.", "Of these, the runs added for the analysis of the Fermi level (methods run: r²SCAN+U) used 69 vCPU-minutes.", "A calculation may also rest on runs that weren't added for it."]}}